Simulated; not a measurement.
{"formula": "K3Ag2F7", "space_group": "Ccce", "property": "optical response and colour of a metal", "method": {"name": "r²SCAN", "program": "dft", "known_error": "In our tests on 21 metals, its reflectance near 633 nm missed the measured one by 4 percentage points in the median, but by 19 to 28 in copper, TiN and AuAl₂, and in an earlier test by 38 in VN."}, "notes": ["The spectrum is that of independent particles, without local fields or spin–orbit coupling. The free electrons' damping isn't calculated, but taken as 0.1 eV. The transitions between bands are smeared by 0.1 eV, and their lifetimes, which would smooth peaks and dips, are left out.", "A reflectance is a flat surface's at normal incidence, and the colour is that of its mirror reflection in daylight. They and ε are means over polarisations. The film is free-standing and has that mean ε, and the sunlight is AM1.5G. The sphere is far smaller than the wavelength, and a value for a range is a mean over photon energy.", "The lowest plasmon is taken as the first energy at which ε₁ rises through zero with an ε₂ under 2, or under 5 if that zero is sharp. The strongest peak of energy loss can lie far higher."], "caution": "Some of these results are doubtful; see the notes after them.", "values": {"unscreened_plasma_energy_of_free_electrons_eV": 2.44, "least_unscreened_plasma_energy_over_polarisations_eV": 0.06, "polarisation_of_plasmon_and_onset": "along a", "lowest_plasmon_eV": 2.31, "interband_onset_eV": null, "width_of_clear_window_above_plasmon_eV": 8.42, "reflectance_percent": {"450 nm": 1, "550 nm": 46, "633 nm": 70, "650 nm": 71}, "permittivity_at_633_nm": {"ε1": -1.1, "ε2": 0.48}, "interband_ε2": {"0.5 eV": 9.7, "0.75 eV": 12, "1 eV": 9.6, "1.25 eV": 2.8, "1.5 eV": 0.91, "2 eV": 0.37, "3 eV": 0.03, "5 eV": 0.04}, "plasmonic_quality_−ε1/ε2_at_633_nm": 2.2, "colour_CIELAB": {"L*": 74, "a*": 5, "b*": 89, "C*": 89}, "sunlight_absorbed_by_an_opaque_piece_percent": 42, "daylight_through_a_10_nm_film_percent": 96, "width_of_hyperbolic_range_eV": 0.28, "absorption_of_a_small_sphere_in_water_um2_per_um3": {"400 to 700 nm": 7.4, "700 to 1350 nm": 53}, "mean_interband_ε2_from_800_to_2500_nm": 7.3}, "structure": {"origin_choice": 2, "cell": {"a": 6.115, "b": 21.645, "c": 6.114}, "sites": [["K", "4a", 0, 0.25, 0.25], ["K", "8f", 0, 0.0671, 0.25], ["Ag", "8f", 0, 0.651, 0.25], ["F", "4b", 0, 0.25, 0.75], ["F", "8f", 0, 0.5507, 0.25], ["F", "16i", 0.2357, 0.1542, 0.0138]], "relaxed_in": "r²SCAN", "starting_structure": "a measured one from the Crystallography Open Database"}, "ground_state": {"method": "r²SCAN", "program": "dft", "energy_above_hull_meV_per_atom": 15, "magnetic_order": "none"}, "notes_on_the_results": {"notes": ["The free electrons' plasma energy is 2.44 eV (3.0 along a, 0.1 along b and 3.0 along c). The plasmon is given for light polarised along a, where the crystal conducts best. With the transitions between bands, the lowest plasmon lies at 2.31 eV, where that polarisation's ε₁ rises through zero and ε₂, with the free electrons' part, is 0.25. By axis, the lowest plasmons are: 2.31 eV along a, 2.45 eV (a zero at 0.87 eV is too damped) along b and 2.31 eV along c.", "Up to 8 eV, the mean ε₂ of the transitions between bands has local peaks of 17 at 0.6 eV, 0.44 at 4.5 eV and 0.55 at 6.2 eV. For light polarised along a, the ε₂ of the transitions between bands is already over 1 at 0.3 eV, the lowest energy that is looked at, so no onset is given. But it falls under 1 higher up. Counting only energies below 5 eV, it stays there longest from 1.17 eV, and that stretch ends at 10.73 eV. It stays under 1 from the plasmon up to 10.73 eV, which is a clear window of 8.42 eV.", "At 633 nm, by axis, ε is −0.91 + 0.24i along a, −1.4 + 0.96i along b and −0.91 + 0.24i along c. Depending on the polarisation, it reflects 77% along a, 55% along b and 77% along c, a contrast of 22 points.", "Between 0.5 and 5 eV, a small sphere of it in water absorbs with its most prominent peak at 1.45 eV, where its cross-section for each volume is 185 μm² per μm³ and ε is −3.5 + 0.59i for the polarisation that absorbs most. The sphere's plasmon needs ε₁ near −3.5 and a small ε₂.", "From 0.3 eV, the lowest energy that is looked at, to 0.58 eV the crystal is hyperbolic: ε₁ is negative for one polarisation and positive for another, and in both larger in size than ε₂. The loss matters least at 0.50 eV, where ε is −34 + 15i along a, 32 + 13i along b and −34 + 15i along c. Its upper end is set by the positive ε₁, and just beyond it ε is 31 + 31i along b.", "Along the direction that has next to no free electrons, ε₁ is negative near 1.4 eV, just above a strong transition between bands. Local fields would move that resonance up, and its lifetime, which the smearing here gives no far tail, would weaken it. So a contrast, a colour or a hyperbolic range that rests on it is unreliable.", "The remaining notes are on the crystal's structure and ground state.", "By the formula's charges, there are holes on its Ag or its anions, which r²SCAN may spread too far. So the real crystal may have moments or a gap, as most other salts with such holes do in our calculations."]}, "run_times": {"this_property": ["r²SCAN single point with independent-particle optics (24 atoms, 144 k-points, 120 empty bands, k·p interpolation between the k-points): 43 min on 16 vCPUs (AMD EPYC)."]}}